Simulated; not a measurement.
{"material": "amorphous SiO₂/largely crystalline HfO₂ with an oxide layer of 50% Ca and 50% Y", "family": "dipole layers between amorphous silica and largely crystalline hafnia", "design": {"dopant": "Ca", "codopant": "Y", "share": 50}, "added_cations_1e14_per_cm2": {"Ca": 3.63, "Y": 3.63}, "method": "Learned potentials made this structure. NEP89 quenched the two films, and PET-MAD relaxed them, and then, with every mass set to 25 u, melted the middle of the stack at 5000 K, held it at 3200 K for 4.5 ps, cooled it to 1400 K in 9 ps and then to 100 K, and relaxed it. r²SCAN at 500 eV (PAW, Γ point, dipole correction) then relaxed it for up to 12 steps, towards 0.12 eV/Å. Atoms tagged 0 stayed where the potentials put them, and those tagged 2 moved as one body. The undoped stacks' and crystalline oxides' values were calculated beforehand in the DFT code, with the same PAW files. A threshold shift is the vacuum step of a blank, which is the same stack with a layer of HfO₂, less this stack's.", "check_against_measurements": "This method missed its check: for six elements, differences between mean shifts were 0.32 V off, where 0.25 was allowed and predicting no change gives 0.44. That supports a large change's direction, and not its size. The other quantities are unchecked. No measured shift was compared for Ca. Measured with Y alone, in other stacks: −0.14 V for 0.1 nm of its oxide, and −0.22 V for 0.7 nm (Zheng et al., IEEE Transactions on Electron Devices, 2022).", "limits": "There is no silicon channel, gate metal or fixed charge, and the layer was put at the interface by hand. The potentials have no explicit long-range electrostatics. PET-MAD's energies favour large dipoles more than r²SCAN's do, so it probably exaggerates differences between layers. The slab's free faces can set its gap. The melt's height is fixed by an assumed volume for each oxide, which the added thickness mostly repeats.", "note": "This is one small glass. Its step scatters from glass to glass by 0.6 to 1.2 V, depending on the layer, so only the mean of many is a prediction. A state's shares are as the DFT code divides it among the atoms, and another division would give other shares.", "zero_of_the_shifts": "The blank only adds HfO₂ to HfO₂, which should shift nothing, yet its vacuum step lies 0.26 ± 0.05 V from that of the stack with no layer, for an unknown cause. So the zero of these shifts is unsure by about that much, and those from the blank were mostly more negative than the measured ones.", "threshold_shift_of_all_cells_V": {"mean": -0.735, "standard_error": 0.08, "cells": 128, "mean_from_the_stack_with_no_layer": -0.47}, "r2SCAN": {"vacuum_step_hafnia_less_silica_eV": -0.787, "slab_gap_eV": 4.214, "highest_filled_state_shares": {"O": 0.94, "Si": 0.0, "Hf": 0.02, "Y": 0.02, "Ca": 0.02}, "lowest_empty_state_shares": {"O": 0.4, "Si": 0.0, "Hf": 0.6, "Y": 0.0, "Ca": 0.0}, "threshold_shift_V": -0.838, "largest_force_left_eV_per_angstrom": 1.09, "dopants": {"Ca": {"effective_coordination_number": 5.38, "oxygen_bond_angstrom": 2.369, "share_of_its_oxygens_on_Si": 0.36, "share_of_its_oxygens_on_Hf": 0.73}, "Y": {"effective_coordination_number": 5.26, "oxygen_bond_angstrom": 2.242, "share_of_its_oxygens_on_Si": 0.33, "share_of_its_oxygens_on_Hf": 0.61}}, "Si_O_Si_bridges": 43, "oxygens_on_one_Si": 10, "O_O_bonds": 0}, "structure_from_the_learned_potentials": {"cell_angstrom": [10.5, 10.5, 29.0], "elements": "O Si O O O O O O O O O O O Si Si Si O O Si Si O O O O Si Si O Si Si O Si O Si O O O O Si O Si Si O O O Si O O O O O Si O O O O O O O Si O Si O Si O O Si Si Si Si O O O O Hf O O O Hf O O O Hf O O Hf O O Hf Hf O O Hf O O O O Hf O O O O Hf Hf O Hf O Hf Hf O Hf O O O Hf O O Hf O O Hf O O O Hf Hf O Hf O O O O Hf Hf O O Hf O O O O O Hf O O Y Y O O Ca O O O O Y Y Ca O Ca O O O Ca", "tags": "100110001110111100110010000011100110110001111101011010011110000111001100121121222111221122211111122121222221211212221121221121112212211221112221111111111111111111", "positions_angstrom": [[8.784, 10.394, 11.866], [8.002, 7.991, 6.15], [7.133, 3.147, 7.521], [7.67, 6.685, 9.7], [10.169, 5.212, 11.897], [8.863, 3.274, 5.613], [6.727, 7.056, 5.763], [1.797, 2.548, 8.6], [9.297, 7.927, 12.837], [7.973, 5.667, 14.668], [5.06, 5.618, 10.185], [3.029, 1.208, 6.686], [0.702, 9.155, 11.671], [7.762, 0.314, 13.058], [9.751, 3.674, 11.744], [3.608, 7.828, 14.856], [7.755, 9.486, 5.488], [6.931, 1.698, 5.264], [3.792, 3.831, 12.194], [4.976, 9.487, 12.825], [6.109, 5.636, 7.896], [7.339, 0.576, 7.624], [10.412, 2.877, 10.512], [2.779, 5.827, 8.501], [5.842, 5.8, 6.309], [6.678, 1.872, 8.391], [9.803, 2.257, 8.069], [6.895, 0.259, 6.066], [4.215, 9.05, 9.711], [2.165, 7.906, 14.194], [2.688, 1.038, 13.095], [10.271, 7.116, 8.281], [10.006, 3.238, 6.75], [4.723, 8.098, 13.632], [5.437, 3.584, 11.956], [5.298, 10.439, 6.068], [3.154, 4.074, 10.703], [6.787, 2.805, 11.49], [10.113, 4.796, 7.196], [2.876, 5.554, 6.902], [8.895, 7.682, 8.939], [6.858, 2.137, 9.991], [10.06, 2.814, 13.084], [7.09, 1.712, 12.634], [9.585, 9.008, 11.688], [2.266, 0.694, 11.578], [8.03, 8.326, 7.734], [4.81, 9.515, 11.187], [1.516, 6.285, 6.317], [4.044, 6.37, 15.471], [1.56, 10.094, 10.651], [4.183, 9.732, 8.233], [8.075, 3.841, 11.564], [0.881, 2.665, 6.101], [4.234, 6.1, 6.178], [9.253, 8.598, 10.165], [7.324, 8.013, 16.124], [2.667, 6.654, 10.961], [3.372, 5.575, 10.044], [3.01, 3.944, 6.708], [10.464, 6.344, 6.857], [6.355, 4.455, 5.494], [4.367, 0.51, 7.271], [3.218, 4.992, 13.176], [0.597, 0.437, 9.635], [6.066, 6.489, 9.262], [2.219, 2.569, 7.02], [7.271, 3.165, 5.908], [0.404, 2.013, 9.248], [5.274, 7.893, 9.28], [9.401, 7.14, 5.851], [5.075, 1.674, 8.174], [7.772, 10.385, 18.924], [9.252, 10.064, 23.308], [0.35, 9.496, 16.596], [0.292, 10.083, 19.593], [5.752, 8.601, 21.915], [9.28, 5.96, 19.514], [2.252, 0.824, 21.728], [2.253, 3.349, 21.917], [7.503, 0.858, 23.684], [3.951, 8.26, 18.187], [4.067, 4.632, 19.637], [5.606, 7.03, 18.001], [7.501, 7.482, 22.205], [4.0, 6.109, 23.676], [5.301, 9.557, 18.876], [4.145, 3.249, 17.917], [2.252, 10.066, 23.31], [4.003, 8.916, 23.736], [9.25, 0.818, 21.725], [5.921, 0.813, 19.571], [7.533, 2.048, 20.13], [0.486, 4.727, 19.629], [5.671, 1.896, 17.974], [7.478, 7.222, 20.073], [9.534, 4.746, 15.524], [4.002, 0.858, 23.68], [2.252, 8.599, 21.917], [2.311, 4.547, 17.763], [5.753, 6.075, 21.723], [2.284, 5.801, 19.546], [4.002, 2.234, 22.209], [9.252, 3.344, 21.92], [5.752, 4.818, 23.305], [7.499, 3.668, 23.735], [4.001, 7.485, 22.206], [0.612, 3.329, 18.118], [7.501, 8.916, 23.731], [0.624, 8.541, 18.324], [3.99, 1.692, 20.023], [0.503, 3.665, 23.735], [7.621, 4.771, 19.484], [5.753, 10.067, 23.308], [9.254, 8.595, 21.917], [0.499, 6.106, 23.685], [9.272, 0.951, 19.612], [3.905, 7.235, 20.025], [9.256, 6.068, 21.724], [2.139, 0.793, 19.647], [2.246, 6.073, 21.726], [4.003, 3.668, 23.734], [0.586, 2.121, 20.067], [10.073, 1.833, 14.758], [0.502, 7.479, 22.21], [2.161, 7.18, 18.02], [5.838, 5.688, 19.541], [8.6, 2.97, 15.441], [0.503, 8.915, 23.736], [7.502, 6.109, 23.676], [3.934, 0.051, 13.503], [2.252, 4.817, 23.308], [7.501, 2.231, 22.21], [0.561, 7.233, 20.097], [5.741, 4.567, 17.572], [0.502, 2.23, 22.209], [5.752, 3.35, 21.914], [2.552, 9.729, 18.468], [3.827, 3.063, 16.02], [9.559, 2.01, 17.968], [5.755, 0.824, 21.728], [9.252, 4.816, 23.308], [0.5, 0.856, 23.68], [0.654, 3.173, 15.927], [2.551, 4.607, 15.373], [6.19, 6.198, 15.963], [9.382, 7.493, 18.123], [8.708, 0.294, 14.389], [2.363, 0.17, 16.25], [2.604, 9.109, 9.946], [0.603, 5.596, 14.662], [3.806, 8.84, 16.144], [2.196, 1.913, 17.986], [1.414, 6.523, 12.693], [7.323, 8.456, 18.218], [7.584, 3.169, 17.778], [9.522, 4.814, 17.513], [9.266, 8.559, 15.2], [3.271, 2.52, 12.976], [6.538, 9.771, 13.17], [1.512, 0.945, 14.215], [8.083, 6.088, 12.401]]}, "structure_after_r2SCAN": {"cell_angstrom": [10.5, 10.5, 29.0], "elements": "O Si O O O O O O O O O O O Si Si Si O O Si Si O O O O Si Si O Si Si O Si O Si O O O O Si O Si Si O O O Si O O O O O Si O O O O O O O Si O Si O Si O O Si Si Si Si O O O O Hf O O O Hf O O O Hf O O Hf O O Hf Hf O O Hf O O O O Hf O O O O Hf Hf O Hf O Hf Hf O Hf O O O Hf O O Hf O O Hf O O O Hf Hf O Hf O O O O Hf Hf O O Hf O O O O O Hf O O Y Y O O Ca O O O O Y Y Ca O Ca O O O Ca", "tags": "100110001110111100110010000011100110110001111101011010011110000111001100121121222111221122211111122121222221211212221121221121112212211221112221111111111111111111", "positions_angstrom": [[8.809, 10.316, 11.854], [8.002, 7.991, 6.15], [7.133, 3.147, 7.521], [7.704, 6.673, 9.688], [10.309, 5.126, 11.695], [8.863, 3.274, 5.613], [6.727, 7.056, 5.763], [1.797, 2.548, 8.6], [9.559, 7.785, 12.665], [8.147, 5.221, 14.201], [5.086, 5.653, 10.186], [3.029, 1.208, 6.686], [0.791, 9.243, 11.614], [7.891, 0.28, 13.114], [9.887, 3.564, 11.798], [3.817, 7.785, 14.51], [7.755, 9.486, 5.488], [6.931, 1.698, 5.264], [3.931, 3.826, 12.045], [5.084, 9.624, 12.661], [6.109, 5.636, 7.896], [7.339, 0.576, 7.624], [10.475, 2.598, 10.627], [2.779, 5.827, 8.501], [5.842, 5.8, 6.309], [6.678, 1.872, 8.391], [9.803, 2.257, 8.069], [6.895, 0.259, 6.066], [4.33, 9.106, 9.701], [2.265, 7.866, 14.117], [2.718, 1.116, 12.906], [10.271, 7.116, 8.281], [10.006, 3.238, 6.75], [4.707, 8.13, 13.145], [5.542, 3.468, 11.852], [5.298, 10.439, 6.068], [3.257, 4.015, 10.564], [6.936, 2.728, 11.474], [10.113, 4.796, 7.196], [2.876, 5.554, 6.902], [8.895, 7.682, 8.939], [6.927, 2.057, 9.975], [10.156, 2.991, 13.289], [7.268, 1.698, 12.657], [9.691, 9.007, 11.633], [2.358, 0.805, 11.368], [8.03, 8.326, 7.734], [5.021, 9.769, 11.028], [1.516, 6.285, 6.317], [4.346, 6.372, 15.126], [1.655, 10.117, 10.552], [4.183, 9.732, 8.233], [8.219, 3.752, 11.472], [0.881, 2.665, 6.101], [4.234, 6.1, 6.178], [9.298, 8.628, 10.117], [7.841, 7.672, 15.575], [2.661, 6.634, 10.864], [3.403, 5.552, 10.007], [3.01, 3.944, 6.708], [10.464, 6.344, 6.857], [6.355, 4.455, 5.494], [4.367, 0.51, 7.271], [3.502, 5.091, 12.932], [0.694, 0.342, 9.454], [6.09, 6.496, 9.256], [2.219, 2.569, 7.02], [7.271, 3.165, 5.908], [0.423, 1.946, 9.224], [5.364, 7.927, 9.287], [9.401, 7.14, 5.851], [5.075, 1.674, 8.174], [8.262, 10.345, 18.392], [9.741, 10.097, 22.769], [0.648, 9.861, 16.236], [0.82, 10.077, 19.207], [6.241, 8.633, 21.376], [9.741, 5.985, 18.947], [2.741, 0.856, 21.189], [2.742, 3.381, 21.377], [7.992, 0.89, 23.145], [4.422, 8.268, 17.683], [4.506, 4.686, 19.157], [6.041, 7.032, 17.477], [7.99, 7.515, 21.665], [4.49, 6.141, 23.137], [5.788, 9.569, 18.301], [4.586, 3.267, 17.494], [2.742, 10.098, 22.77], [4.492, 8.949, 23.197], [9.739, 0.85, 21.186], [6.404, 0.795, 19.043], [8.049, 2.037, 19.562], [0.926, 4.8, 19.173], [6.094, 1.88, 17.476], [7.973, 7.287, 19.481], [9.797, 4.339, 14.901], [4.492, 0.891, 23.14], [2.742, 8.631, 21.378], [2.714, 4.559, 17.338], [6.242, 6.107, 21.184], [2.73, 5.851, 19.042], [4.491, 2.266, 21.67], [9.741, 3.376, 21.381], [6.242, 4.85, 22.766], [7.988, 3.7, 23.195], [4.49, 7.517, 21.667], [1.037, 3.386, 17.658], [7.99, 8.949, 23.192], [1.116, 8.625, 17.856], [4.476, 1.725, 19.51], [0.993, 3.698, 23.195], [8.094, 4.814, 19.095], [6.242, 10.099, 22.769], [9.743, 8.628, 21.377], [0.989, 6.139, 23.145], [9.765, 0.861, 19.103], [4.374, 7.276, 19.509], [9.745, 6.1, 21.184], [2.622, 0.846, 19.124], [2.736, 6.105, 21.187], [4.492, 3.7, 23.195], [1.024, 2.157, 19.516], [10.33, 1.327, 15.259], [0.991, 7.511, 21.671], [2.603, 7.232, 17.502], [6.304, 5.732, 19.052], [8.838, 2.61, 15.424], [0.992, 8.947, 23.197], [7.991, 6.142, 23.137], [4.011, 0.174, 13.333], [2.741, 4.849, 22.768], [7.99, 2.263, 21.671], [1.019, 7.311, 19.55], [6.24, 4.557, 17.23], [0.992, 2.263, 21.669], [6.241, 3.383, 21.375], [3.023, 9.765, 17.972], [4.373, 3.295, 15.588], [10.223, 1.731, 17.343], [6.244, 0.857, 21.188], [9.742, 4.848, 22.769], [0.989, 0.888, 23.141], [1.051, 3.107, 15.559], [2.81, 4.584, 14.986], [6.501, 5.979, 15.508], [9.923, 7.526, 17.491], [8.882, 0.127, 14.37], [2.951, 0.24, 15.794], [2.742, 9.071, 10.032], [0.732, 5.669, 14.457], [4.234, 8.868, 15.682], [2.727, 1.952, 17.476], [1.387, 6.607, 12.508], [7.769, 8.438, 17.574], [8.015, 3.167, 17.455], [9.91, 4.657, 17.054], [9.965, 8.055, 15.017], [3.226, 2.636, 12.903], [6.581, 9.829, 13.203], [1.594, 0.864, 14.023], [8.239, 6.01, 12.1]]}, "run_times": ["melt and quench of 2 cells with the learned potential PET-MAD, 64 runs (162 atoms): 2,284 to 5,014 s each on 4 vCPUs (AMD EPYC, Intel Xeon).", "r²SCAN relaxation, 128 runs (162 atoms): 101 to 951 s each on 16 vCPUs (AMD EPYC, Intel Xeon).", "HSE06 single point, 4 runs (162 atoms): 421 to 576 s each on 16 vCPUs (AMD EPYC)."]}